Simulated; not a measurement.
{"formula": "Y2Zr2O7", "space_group": "P2_1", "property": "electric field gradients and quadrupole couplings", "method": {"name": "r²SCAN", "program": "dft", "known_error": "In our tests on 74 crystals, 83 quadrupole couplings of various elements lay typically 10% from the measured ones, and within 25% four times in five, though small ones can be far off."}, "notes": ["The gradients are for atoms at rest. Vzz is the tensor's principal value of largest size. A coupling is the size of eQVzz/h, for the isotope's tabulated quadrupole moment Q (Stone, IAEA, INDC(NDS)-0833, 2021). A site's number counts its element's sites in the structure's order.", "The remaining notes are on the crystal's structure and ground state.", "The gap in r²SCAN is typically 20 to 30% too narrow, by our tests."], "caution": "Some of these results are doubtful; see the notes after them.", "values": {"sites": {"Y1": {"Vzz_1e21_V_per_m2": 7.33, "asymmetry": 0.74}, "Y2": {"Vzz_1e21_V_per_m2": -5.94, "asymmetry": 0.33}, "Y3": {"Vzz_1e21_V_per_m2": 3.07, "asymmetry": 0.98}, "Y4": {"Vzz_1e21_V_per_m2": -7.24, "asymmetry": 0.69}, "Zr1": {"Vzz_1e21_V_per_m2": 7.01, "asymmetry": 0.83, "isotope": "91Zr", "quadrupole_coupling_size_MHz": 29.8, "highest_NQR_line_MHz": 8.11}, "Zr2": {"Vzz_1e21_V_per_m2": 6.73, "asymmetry": 0.29, "isotope": "91Zr", "quadrupole_coupling_size_MHz": 28.7, "highest_NQR_line_MHz": 8.46}, "Zr3": {"Vzz_1e21_V_per_m2": -8.28, "asymmetry": 0.39, "isotope": "91Zr", "quadrupole_coupling_size_MHz": 35.2, "highest_NQR_line_MHz": 10.3}, "Zr4": {"Vzz_1e21_V_per_m2": 10.3, "asymmetry": 0.63, "isotope": "91Zr", "quadrupole_coupling_size_MHz": 43.8, "highest_NQR_line_MHz": 12.3}, "O1": {"Vzz_1e21_V_per_m2": 1.53, "asymmetry": 0.48, "Vzz_axis": "at 80° to its shortest bond (to Zr)", "isotope": "17O", "quadrupole_coupling_size_MHz": 0.949, "highest_NQR_line_MHz": 0.273}, "O2": {"Vzz_1e21_V_per_m2": 1.6, "asymmetry": 0.76, "Vzz_axis": "at 59° to its shortest bond (to Zr)", "isotope": "17O", "quadrupole_coupling_size_MHz": 0.989, "highest_NQR_line_MHz": 0.272}, "O3": {"Vzz_1e21_V_per_m2": -1.59, "asymmetry": 0.64, "Vzz_axis": "towards a neighbouring Zr", "isotope": "17O", "quadrupole_coupling_size_MHz": 0.983, "highest_NQR_line_MHz": 0.276}, "O4": {"Vzz_1e21_V_per_m2": 1.98, "asymmetry": 0.74, "Vzz_axis": "at 89° to its shortest bond (to Zr)", "isotope": "17O", "quadrupole_coupling_size_MHz": 1.22, "highest_NQR_line_MHz": 0.338}, "O5": {"Vzz_1e21_V_per_m2": -1.94, "asymmetry": 0.97, "Vzz_axis": "towards a neighbouring Zr", "isotope": "17O", "quadrupole_coupling_size_MHz": 1.2, "highest_NQR_line_MHz": 0.319}, "O6": {"Vzz_1e21_V_per_m2": -1.08, "asymmetry": 0.55, "Vzz_axis": "along a", "isotope": "17O", "quadrupole_coupling_size_MHz": 0.67, "highest_NQR_line_MHz": 0.191}, "O7": {"Vzz_1e21_V_per_m2": 1.21, "asymmetry": 0.43, "Vzz_axis": "towards a neighbouring Y", "isotope": "17O", "quadrupole_coupling_size_MHz": 0.747, "highest_NQR_line_MHz": 0.217}, "O8": {"Vzz_1e21_V_per_m2": -1.16, "asymmetry": 0.51, "Vzz_axis": "at 66° to its shortest bond (to Zr)", "isotope": "17O", "quadrupole_coupling_size_MHz": 0.717, "highest_NQR_line_MHz": 0.206}, "O9": {"Vzz_1e21_V_per_m2": 1.31, "asymmetry": 0.62, "Vzz_axis": "towards a neighbouring Y", "isotope": "17O", "quadrupole_coupling_size_MHz": 0.81, "highest_NQR_line_MHz": 0.228}, "O10": {"Vzz_1e21_V_per_m2": 2.23, "asymmetry": 0.48, "Vzz_axis": "at 89° to its shortest bond (to Zr)", "isotope": "17O", "quadrupole_coupling_size_MHz": 1.38, "highest_NQR_line_MHz": 0.398}, "O11": {"Vzz_1e21_V_per_m2": -1.99, "asymmetry": 0.56, "Vzz_axis": "at 47° to its shortest bond (to Zr)", "isotope": "17O", "quadrupole_coupling_size_MHz": 1.23, "highest_NQR_line_MHz": 0.351}, "O12": {"Vzz_1e21_V_per_m2": 1.46, "asymmetry": 0.62, "Vzz_axis": "at 78° to its shortest bond (to Zr)", "isotope": "17O", "quadrupole_coupling_size_MHz": 0.907, "highest_NQR_line_MHz": 0.256}, "O13": {"Vzz_1e21_V_per_m2": 1.65, "asymmetry": 0.99, "isotope": "17O", "quadrupole_coupling_size_MHz": 1.02, "highest_NQR_line_MHz": 0.272}, "O14": {"Vzz_1e21_V_per_m2": -1.72, "asymmetry": 0.6, "Vzz_axis": "along a", "isotope": "17O", "quadrupole_coupling_size_MHz": 1.07, "highest_NQR_line_MHz": 0.301}}}, "structure": {"cell": {"a": 7.796, "b": 5.495, "c": 13.676, "beta": 98.46}, "sites": [["Y", "2a", 0.1366, 0, 0.0598], ["Y", "2a", 0.2391, 0.4514, 0.4284], ["Y", "2a", 0.2865, 0.9176, 0.6333], ["Y", "2a", 0.3617, 0.4366, 0.8971], ["Zr", "2a", 0.0262, 0.4363, 0.619], ["Zr", "2a", 0.0742, 0.9402, 0.8196], ["Zr", "2a", 0.4105, 0.4514, 0.1727], ["Zr", "2a", 0.4674, 0.9383, 0.3727], ["O", "2a", 0.0061, 0.5957, 0.3252], ["O", "2a", 0.0728, 0.7252, 0.5219], ["O", "2a", 0.0778, 0.225, 0.9168], ["O", "2a", 0.1369, 0.641, 0.7295], ["O", "2a", 0.154, 0.7196, 0.9342], ["O", "2a", 0.1698, 0.3092, 0.1741], ["O", "2a", 0.223, 0.0561, 0.3845], ["O", "2a", 0.2718, 0.3111, 0.586], ["O", "2a", 0.323, 0.0773, 0.7978], ["O", "2a", 0.3649, 0.7858, 0.1245], ["O", "2a", 0.416, 0.5885, 0.3269], ["O", "2a", 0.424, 0.2525, 0.0475], ["O", "2a", 0.4423, 0.7196, 0.5245], ["O", "2a", 0.474, 0.6479, 0.735]], "relaxed_in": "r²SCAN", "starting_structure": "a calculated one from the Materials Project"}, "ground_state": {"method": "r²SCAN", "program": "dft", "energy_above_hull_meV_per_atom": 71, "magnetic_order": "none"}, "notes_on_the_results": {"notes": ["By Löwdin's projections, O10's p orbital along the axis of Vzz holds 1.65 electrons, and the two across it 1.67 each on average; O11's p orbital along the axis of Vzz holds 1.70 electrons, and the two across it 1.66 each on average; O4's p orbital along the axis of Vzz holds 1.65 electrons, and the two across it 1.67 each on average. These counts move charge from anions to cations, so they compare only between sites with like neighbours, and to about 0.03 electron. In our tests an imbalance of under 0.2 electron followed the gradient poorly.", "Where the asymmetry is near 1, Vzz's sign and axis say little.", "The remaining notes are on the crystal's structure and ground state.", "Another structure of this formula, one from the Materials Project in space group Fd-3m, lies 16 meV per atom below the crystal."]}, "run_times": {"this_property": ["r²SCAN single point with electric field gradients (44 atoms, 80 k-points): 37 s on 16 vCPUs (AMD EPYC).", "r²SCAN single point (44 atoms, 80 k-points): 63 s on 16 vCPUs (AMD EPYC).", "Together these used 27 vCPU-minutes."]}}